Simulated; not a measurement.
{"subject": "A step of wet etching: the Mo–O bond of MoO₂(OH)–OMoO₂OH, attacked in water by HF₂⁻, with 6 further water molecules", "context": "The cluster is a free molecule that stands for one site of MoO₃, as on the metal in an oxidising bath, with no lattice to hold it. A metal starts with at most four neighbours here, fewer than it has in many solids, and so may react far more easily than its film. Its levels include its uptake of water, which is taken to be fast, so they aren't like for like with a nonmetal's. It can take up only the case's own few waters, which it shares with any second metal, so it may still have too few. The etchant is met in buffered and dilute HF. Clusters and etchants are crossed systematically, so this needn't be a workable etch, and one step's rate isn't a film's etch rate.", "cluster_smiles": "[O]=[Mo](=[O])([OH])[O:2][Mo:1](=[O])(=[O])[OH]", "etchant_smiles": "[F-:3].F", "numbered_atoms": "1 is the centre, 2 leaves it, and 3 or an atom like it attacks. Protons on N, O, S and halogens are free to move, so the names are of the starting forms.", "total_charge": -1, "method": {"search": "A learned potential (OrbMol-v2), with a correction for the solvent that we fitted to DFT, searched at random for the complexes, intermediates and saddles, with protons passing directly or by way of the other molecules. It kept only paths on which the named etchant breaks the named bond, though a water may bind the centre too, and which leave the cluster's other bonds whole. So an attack by another of the molecules, on another bond or on a capping group may be faster. It also left out structures with a further bridge to a metal, which can be much lower. Most of that search ran on a quicker network that we taught to copy the potential, which then refined the lowest. A second search tried more of the waters on each metal, and other ways of sharing them and their protons, at the minima and saddles of the likelier paths, and a third did so again at those that then seemed to decide the barrier. DFT converged those that seemed clearly lower, and ωB97M-V chose among them. B3LYP-D4 binds each of a metal's ligands about 10 kJ/mol more weakly than ωB97M-V. That, and its liking for H₃O⁺, were then allowed for in choosing those forms, the paths and the side wells. All structures are closed shells, so no path by way of radicals, or of the solid's own electrons and holes, was searched.", "structures_and_vibrations": "B3LYP-D4 in PySCF, in a C-PCM continuum of water with SMD's radii (but at least 2 Å for metals), then converged the lowest candidates, followed each saddle downhill to both its ends by relaxations in short steps, and gave the vibrations, by differences of its forces. Its basis is def2-SVP on H to F, and def2-TZVP on heavier atoms without the main groups' f functions, with diffuse functions on N, chalcogens and halogens. Every structure, vibration and energy here is from DFT or beyond. ", "energies": "Final energies are single points by PySCF, in the def2-TZVPD basis with density fitting, in SMD's continuum of water at 25 °C, with SMD18's radii for Br and I and at least 2 Å for each metal. Elements past Kr have def2's scalar-relativistic core potentials, and there is no other relativity, no spin–orbit coupling and no counterpoise correction. The second continuum is C-PCM, with 1.2 times the van der Waals radii (1.32 Å for H, and at least 2.4 Å for metals) and no surface tensions. The values in a vacuum are on the same structures. There most ions with two or more negative charges don't bind their last electrons, which only the basis holds in. CCSD(T) is a composite estimate of its basis limit in a vacuum, with ωB97M-V's solvation energy added: Hartree–Fock in quadruple zeta, MP2's correlation extrapolated from triple and quadruple zeta (both by PySCF), and Psi4's DLPNO-CCSD(T) less its local MP2 in triple zeta, with its normal cut-offs, but for a tight one on pairs and looser ones on triples. The bases are jun-cc-pV(n+d)Z for H, B to F and Al to Cl, cc-pwCVnZ for the d block, and aug-cc-pwCVnZ less its highest diffuse shell for the heavier p block, with core potentials from Cu on. The d block's outer cores and the heavier p block's d shells are correlated, and other cores are frozen. On 14 small reactions of ours, the local approximation was 0.014 eV (0.6% of their mean size) from canonical CCSD(T) on average, and at most 0.04 eV (3%), and bound every complex a little too weakly.", "charges_and_bond_orders": "Charges, Wiberg's bond orders (both in intrinsic atomic orbitals) and frontier levels are ωB97M-V's in SMD. Atoms are numbered by their lines in that point's own structure, and angles are in degrees.", "free_energies": "A free energy adds to each method's energy the zero-point and thermal terms of a rigid rotor and harmonic oscillator, with Grimme's free-rotor entropy for soft modes, at 1 mol/L. Each state is the lowest arrangement that was found for it, with no symmetry number or entropy of conformers, so values are for one bond. Changes of conformer and of hydrogen bonds, the moves of protons away from an intermediate's centre or within the reactants' and products' complexes, and a metal's uptake of water are all taken to be fast.", "barriers_and_rates": "The barrier is the largest rise in free energy along the path, from the separate reactants, their complex, or any intermediate that is reached before that rise's top. B3LYP-D4, with estimated thermal terms, judges which minima off the path are so reached. But where such a minimum seemed deep enough to raise the barrier, and its way in lay within about 30 kJ/mol of that top, ωB97M-V at 25 °C settles it for all methods. Every method's barrier is along the path that is lowest by ωB97M-V, which needn't be its own lowest. Rates are Eyring's, with no tunnelling or recrossing. The continuum is that of pure water at 25 °C at every temperature, which is a rough stand-in for a hot or concentrated bath, and its own entropy is counted in the energy. Bringing molecules together costs a gas's entropy here, so a barrier from the separate reactants probably grows too fast with temperature, by roughly 15 kJ/mol in 100 K, and these rates give no reliable activation energy."}, "known_errors": "These calculations missed their check against measurements, in every method. On 31 measured rates of molecules in water, ωB97M-V's barriers are 13 kJ/mol (17%) off on average, which is over a hundredfold in rate. It orders 49 of 53 clearly different pairs of molecules' rates rightly, but its differences are about as far off as the measured ones are large. Against 19 etch rates of Si, Ge and their compounds, each taken as one site's barrier, it's 27 kJ/mol (30%) off, and orders only 16 of 21 clear pairs rightly, so it doesn't predict selectivities. Its 22 activation energies are 30 kJ/mol (51%) too low on average. No molecule tested an oxidation, fluoride's attack on Si, or any bond of Si or Ge but Si–O, and nothing tested HfO₂, ZrO₂, a low-k film or any III–V compound but AlN. For metals, ωB97M-V's barriers are 15 kJ/mol (29%) too low on average for eight exchanges on dissolved Al and Ga. Against nine etch rates of metals' oxides they are 44 (54%) too low, and order only 8 of 14 clear pairs rightly. In our own tests, three new searches in place of the one, with an earlier and less thorough way of following them up, moved 102 barriers by 4 kJ/mol (6%) on average, 13 of them by over 10, and by at most 26. Converging and vibrating the structures again in a triple-zeta basis on every atom moved 21 smaller cases' barriers by 1.2 kJ/mol (1.4%) on average, and by at most 4. The forces leave out the grid's response. Adding it, on a finer grid, moved 34 structures' free energies by 0.3 kJ/mol on average (0.4% of a typical barrier), and by at most 3.", "separate_reactants": {"about": "The zero of every level is the cluster alone at 1 mol/L, and the etchant together with its waters at 1 mol/L, each in the continuum. Its metal has taken up no more water there, so the other levels include any that it then binds.", "cluster": {"centre": "Mo6", "centre's_charge": 1.97, "centre's_neighbours": [{"atoms": "Mo6–O5", "group": "O(Mo), which leaves", "length_ang": 1.88, "bond_order": 0.76, "charge": -0.8, "hydrogen_bonds_accepted": 0}, {"atoms": "Mo6–O7", "group": "O", "length_ang": 1.697, "bond_order": 1.72, "charge": -0.62, "hydrogen_bonds_accepted": 0, "angle_from_the_leaving_atom": 110}, {"atoms": "Mo6–O8", "group": "O", "length_ang": 1.695, "bond_order": 1.73, "charge": -0.61, "hydrogen_bonds_accepted": 0, "angle_from_the_leaving_atom": 108}, {"atoms": "Mo6–O9", "group": "OH", "length_ang": 1.867, "bond_order": 0.87, "charge": -0.77, "hydrogen_bonds_accepted": 0, "angle_from_the_leaving_atom": 111}], "highest_filled_eV": -11.493, "lowest_empty_eV": -0.696, "imaginary_modes_counted_as_real_per_cm": ["28i"]}, "etchant_with_its_waters": {"molecules": "HF₂⁻ + 6 H₂O", "highest_filled_eV": -11.17}}, "mechanism": "binding first: the metal takes a new group, beside its waters or in place of one, and the bond breaks afterwards", "lowest_path_found": [{"point": "the reactants' complex", "molecules": "Mo₂H₅O₉⁻ + 2 HF + 4 H₂O", "free_energy_at_25_C_kJ_per_mol": {"ωB97M-V": -14.1, "PBE0-D3(BJ)": -20.7, "r²SCAN-D4": -28.6, "LC-ωPBE-D3(BJ)": -20.7, "ωB97M-V in C-PCM": -49.1}, "energy_without_thermal_terms_by_ωB97M-V_kJ_per_mol": -75.9, "centre": "Mo6", "centre's_charge": 1.91, "centre's_neighbours": [{"atoms": "Mo6–O5", "group": "O(Mo), which leaves", "length_ang": 1.843, "bond_order": 0.88, "charge": -0.83, "hydrogen_bonds_accepted": 0}, {"atoms": "Mo6–O7", "group": "O", "length_ang": 1.767, "bond_order": 1.29, "charge": -0.78, "hydrogen_bonds_accepted": 1, "angle_from_the_leaving_atom": 110}, {"atoms": "Mo6–O8", "group": "O", "length_ang": 1.741, "bond_order": 1.45, "charge": -0.76, "hydrogen_bonds_accepted": 1, "angle_from_the_leaving_atom": 109}, {"atoms": "Mo6–O9", "group": "O", "length_ang": 1.739, "bond_order": 1.47, "charge": -0.76, "hydrogen_bonds_accepted": 1, "angle_from_the_leaving_atom": 110}]}, {"point": "saddle 1", "what": "Between the two ends of its descents, Mo6–F10 forms.", "unstable_mode_per_cm": "90i", "that_mode_mostly_changes": ["Mo6–F10"], "free_energy_at_25_C_kJ_per_mol": {"ωB97M-V": -3.7, "PBE0-D3(BJ)": 1.1, "r²SCAN-D4": -16.3, "LC-ωPBE-D3(BJ)": -7.0, "ωB97M-V in C-PCM": -32.6}, "energy_without_thermal_terms_by_ωB97M-V_kJ_per_mol": -67.6, "centre": "Mo6", "centre's_charge": 1.93, "centre's_neighbours": [{"atoms": "Mo6–O5", "group": "O(Mo), which leaves", "length_ang": 1.806, "bond_order": 1.0, "charge": -0.79, "hydrogen_bonds_accepted": 0}, {"atoms": "Mo6–O7", "group": "O", "length_ang": 1.712, "bond_order": 1.64, "charge": -0.65, "hydrogen_bonds_accepted": 1, "angle_from_the_leaving_atom": 108}, {"atoms": "Mo6–O8", "group": "O", "length_ang": 1.72, "bond_order": 1.57, "charge": -0.7, "hydrogen_bonds_accepted": 1, "angle_from_the_leaving_atom": 109}, {"atoms": "Mo6–O9", "group": "OH", "length_ang": 1.882, "bond_order": 0.84, "charge": -0.8, "hydrogen_bonds_accepted": 0, "angle_from_the_leaving_atom": 115}, {"atoms": "Mo6–F10", "group": "F", "length_ang": 2.841, "bond_order": 0.06, "charge": -0.67, "hydrogen_bonds_accepted": 3, "angle_from_the_leaving_atom": 76}], "other_imaginary_modes_counted_as_real_per_cm": ["52i"]}, {"point": "intermediate 1", "what": "an intermediate with the bond whole, and a new group other than water on the metal", "molecules": "Mo₂H₄O₈F⁻ + HF + 5 H₂O", "free_energy_at_25_C_kJ_per_mol": {"ωB97M-V": -37.2, "PBE0-D3(BJ)": -40.2, "r²SCAN-D4": -50.1, "LC-ωPBE-D3(BJ)": -41.7, "ωB97M-V in C-PCM": -73.8}, "energy_without_thermal_terms_by_ωB97M-V_kJ_per_mol": -111.9, "centre": "Mo6", "centre's_charge": 1.92, "centre's_neighbours": [{"atoms": "Mo6–O5", "group": "O(Mo), which leaves", "length_ang": 1.91, "bond_order": 0.7, "charge": -0.82, "hydrogen_bonds_accepted": 0}, {"atoms": "Mo6–O7", "group": "O", "length_ang": 1.704, "bond_order": 1.74, "charge": -0.6, "hydrogen_bonds_accepted": 0, "angle_from_the_leaving_atom": 99}, {"atoms": "Mo6–O8", "group": "OH₂", "length_ang": 2.312, "bond_order": 0.21, "charge": -0.77, "hydrogen_bonds_accepted": 0, "angle_from_the_leaving_atom": 83}, {"atoms": "Mo6–O9", "group": "O", "length_ang": 1.704, "bond_order": 1.74, "charge": -0.6, "hydrogen_bonds_accepted": 0, "angle_from_the_leaving_atom": 99}, {"atoms": "Mo6–F11", "group": "F", "length_ang": 1.931, "bond_order": 0.56, "charge": -0.58, "hydrogen_bonds_accepted": 0, "angle_from_the_leaving_atom": 153}, {"atoms": "Mo6–O16", "group": "OH₂", "length_ang": 2.313, "bond_order": 0.21, "charge": -0.78, "hydrogen_bonds_accepted": 0, "angle_from_the_leaving_atom": 82}]}, {"point": "saddle 2", "what": "Between the two ends of its descents, Mo6–F10 forms and H27 moves from F10 to O15.", "unstable_mode_per_cm": "52i", "that_mode_mostly_changes": ["Mo6–F10"], "free_energy_at_25_C_kJ_per_mol": {"ωB97M-V": -14.5, "PBE0-D3(BJ)": -22.9, "r²SCAN-D4": -27.7, "LC-ωPBE-D3(BJ)": -22.1, "ωB97M-V in C-PCM": -39.7}, "energy_without_thermal_terms_by_ωB97M-V_kJ_per_mol": -86.0, "centre": "Mo6", "centre's_charge": 1.95, "centre's_neighbours": [{"atoms": "Mo6–O5", "group": "O(Mo), which leaves", "length_ang": 1.88, "bond_order": 0.77, "charge": -0.82, "hydrogen_bonds_accepted": 0}, {"atoms": "Mo6–O7", "group": "O", "length_ang": 1.706, "bond_order": 1.73, "charge": -0.61, "hydrogen_bonds_accepted": 0, "angle_from_the_leaving_atom": 98}, {"atoms": "Mo6–O8", "group": "OH₂", "length_ang": 2.251, "bond_order": 0.25, "charge": -0.78, "hydrogen_bonds_accepted": 0, "angle_from_the_leaving_atom": 81}, {"atoms": "Mo6–O9", "group": "O", "length_ang": 1.691, "bond_order": 1.76, "charge": -0.59, "hydrogen_bonds_accepted": 0, "angle_from_the_leaving_atom": 108}, {"atoms": "Mo6–F10", "group": "FH", "length_ang": 3.49, "bond_order": 0, "charge": -0.59, "hydrogen_bonds_accepted": 1, "angle_from_the_leaving_atom": 72}, {"atoms": "Mo6–F11", "group": "F", "length_ang": 1.913, "bond_order": 0.58, "charge": -0.56, "hydrogen_bonds_accepted": 0, "angle_from_the_leaving_atom": 136}], "other_changing_bonds": [{"atoms": "F10–H27", "length_ang": 1.073, "bond_order": 0.47}, {"atoms": "O15–H27", "length_ang": 1.294, "bond_order": 0.35}]}, {"point": "intermediate 2", "what": "an intermediate with the bond whole, and a new group other than water on the metal", "molecules": "Mo₂H₂O₇F₂²⁻ + H₃O⁺ + 5 H₂O", "free_energy_at_25_C_kJ_per_mol": {"ωB97M-V": -47.3, "PBE0-D3(BJ)": -47.1, "r²SCAN-D4": -64.6, "LC-ωPBE-D3(BJ)": -50.9, "ωB97M-V in C-PCM": -67.8}, "energy_without_thermal_terms_by_ωB97M-V_kJ_per_mol": -133.1, "centre": "Mo6", "centre's_charge": 1.94, "centre's_neighbours": [{"atoms": "Mo6–O5", "group": "O(Mo), which leaves", "length_ang": 1.913, "bond_order": 0.69, "charge": -0.82, "hydrogen_bonds_accepted": 0}, {"atoms": "Mo6–O7", "group": "O", "length_ang": 1.71, "bond_order": 1.69, "charge": -0.61, "hydrogen_bonds_accepted": 1, "angle_from_the_leaving_atom": 99}, {"atoms": "Mo6–O8", "group": "OH₂", "length_ang": 2.351, "bond_order": 0.19, "charge": -0.76, "hydrogen_bonds_accepted": 0, "angle_from_the_leaving_atom": 82}, {"atoms": "Mo6–O9", "group": "O", "length_ang": 1.705, "bond_order": 1.74, "charge": -0.6, "hydrogen_bonds_accepted": 0, "angle_from_the_leaving_atom": 99}, {"atoms": "Mo6–F10", "group": "F", "length_ang": 2.134, "bond_order": 0.28, "charge": -0.64, "hydrogen_bonds_accepted": 2, "angle_from_the_leaving_atom": 80}, {"atoms": "Mo6–F11", "group": "F", "length_ang": 1.931, "bond_order": 0.56, "charge": -0.58, "hydrogen_bonds_accepted": 0, "angle_from_the_leaving_atom": 153}]}, {"point": "saddle 3", "what": "Between the two ends of its descents, Mo6–O5 breaks.", "unstable_mode_per_cm": "42i", "that_mode_mostly_changes": ["O5–Mo6"], "free_energy_at_25_C_kJ_per_mol": {"ωB97M-V": -17.7, "PBE0-D3(BJ)": -16.5, "r²SCAN-D4": -28.2, "LC-ωPBE-D3(BJ)": -21.8, "ωB97M-V in C-PCM": -43.0}, "energy_without_thermal_terms_by_ωB97M-V_kJ_per_mol": -90.7, "centre": "Mo6", "centre's_charge": 2.0, "centre's_neighbours": [{"atoms": "Mo6–O5", "group": "O(Mo), which leaves", "length_ang": 3.322, "bond_order": 0, "charge": -0.74, "hydrogen_bonds_accepted": 1}, {"atoms": "Mo6–O7", "group": "O", "length_ang": 1.695, "bond_order": 1.75, "charge": -0.58, "hydrogen_bonds_accepted": 1, "angle_from_the_leaving_atom": 67}, {"atoms": "Mo6–O8", "group": "OH₂", "length_ang": 2.103, "bond_order": 0.38, "charge": -0.75, "hydrogen_bonds_accepted": 0, "angle_from_the_leaving_atom": 68}, {"atoms": "Mo6–O9", "group": "O", "length_ang": 1.688, "bond_order": 1.81, "charge": -0.56, "hydrogen_bonds_accepted": 0, "angle_from_the_leaving_atom": 174}, {"atoms": "Mo6–F10", "group": "F", "length_ang": 1.923, "bond_order": 0.56, "charge": -0.55, "hydrogen_bonds_accepted": 1, "angle_from_the_leaving_atom": 86}, {"atoms": "Mo6–F11", "group": "F", "length_ang": 1.915, "bond_order": 0.58, "charge": -0.55, "hydrogen_bonds_accepted": 1, "angle_from_the_leaving_atom": 81}]}, {"point": "the products' complex", "molecules": "MoH₄O₄F₂ + MoHO₄⁻ + 5 H₂O", "free_energy_at_25_C_kJ_per_mol": {"ωB97M-V": -42.1, "PBE0-D3(BJ)": -34.1, "r²SCAN-D4": -48.3, "LC-ωPBE-D3(BJ)": -42.8, "ωB97M-V in C-PCM": -74.5}, "energy_without_thermal_terms_by_ωB97M-V_kJ_per_mol": -115.6, "centre": "Mo6", "centre's_charge": 1.96, "centre's_neighbours": [{"atoms": "Mo6–O5", "group": "O(Mo), which leaves", "length_ang": 4.536, "bond_order": 0, "charge": -0.79, "hydrogen_bonds_accepted": 2}, {"atoms": "Mo6–O7", "group": "O", "length_ang": 1.699, "bond_order": 1.77, "charge": -0.58, "hydrogen_bonds_accepted": 0}, {"atoms": "Mo6–O8", "group": "OH₂", "length_ang": 2.28, "bond_order": 0.22, "charge": -0.77, "hydrogen_bonds_accepted": 0}, {"atoms": "Mo6–O9", "group": "O", "length_ang": 1.699, "bond_order": 1.77, "charge": -0.59, "hydrogen_bonds_accepted": 0}, {"atoms": "Mo6–F10", "group": "F", "length_ang": 1.937, "bond_order": 0.53, "charge": -0.56, "hydrogen_bonds_accepted": 1}, {"atoms": "Mo6–F11", "group": "F", "length_ang": 1.909, "bond_order": 0.59, "charge": -0.56, "hydrogen_bonds_accepted": 0}, {"atoms": "Mo6–O15", "group": "OH₂", "length_ang": 2.211, "bond_order": 0.27, "charge": -0.78, "hydrogen_bonds_accepted": 0}]}], "barrier": {"at_25_C_kJ_per_mol": {"ωB97M-V": 29.6, "PBE0-D3(BJ)": 30.6, "r²SCAN-D4": 36.4, "LC-ωPBE-D3(BJ)": 29.1, "ωB97M-V in C-PCM": 34.1}, "range_over_the_methods_kJ_per_mol": 7.3, "that_range_as_percent_of_ωB97M-V's_barrier": 25, "by_ωB97M-V_it_runs": "from intermediate 2 to saddle 3", "its_parts_by_ωB97M-V_kJ_per_mol": {"energy_in_a_vacuum": 7.2, "the_continuum": 35.2, "zero_point_energy": -9.0, "thermal_enthalpy": 2.1, "minus_T_times_entropy": -5.9}, "the_same_rise_by_the_structures'_B3LYP-D4_kJ_per_mol": 43.7}, "rates": [{"celsius": 25, "barrier_by_ωB97M-V_kJ_per_mol": 29.6, "log10_of_the_rate_per_second_with_1_mol_per_L_of_etchant": {"ωB97M-V": 7.6, "PBE0-D3(BJ)": 7.4, "r²SCAN-D4": 6.4, "LC-ωPBE-D3(BJ)": 7.7, "ωB97M-V in C-PCM": 6.8}}, {"celsius": 80, "barrier_by_ωB97M-V_kJ_per_mol": 29.1, "log10_of_the_rate_per_second_with_1_mol_per_L_of_etchant": {"ωB97M-V": 8.6, "PBE0-D3(BJ)": 8.4, "r²SCAN-D4": 7.6, "LC-ωPBE-D3(BJ)": 8.6, "ωB97M-V in C-PCM": 7.7}}], "another_path": {"mechanism": "binding first: the metal takes a new group, beside its waters or in place of one, and the bond breaks afterwards", "points": ["the reactants' complex", "saddle 1", "intermediate 1", "saddle 2", "intermediate 2", {"point": "saddle 4", "what": "Between the two ends of its descents, H18 moves from O15 to O5.", "unstable_mode_per_cm": "698i", "that_mode_mostly_changes": ["O15–H18", "O5–H18"], "free_energy_at_25_C_kJ_per_mol": {"ωB97M-V": -36.9, "PBE0-D3(BJ)": -30.5, "r²SCAN-D4": -48.8, "LC-ωPBE-D3(BJ)": -40.6, "ωB97M-V in C-PCM": -69.0}, "energy_without_thermal_terms_by_ωB97M-V_kJ_per_mol": -104.1, "centre": "Mo6", "centre's_charge": 1.96, "centre's_neighbours": [{"atoms": "Mo6–O5", "group": "OH(Mo), which leaves", "length_ang": 2.238, "bond_order": 0.25, "charge": -0.86, "hydrogen_bonds_accepted": 0}, {"atoms": "Mo6–O7", "group": "O", "length_ang": 1.698, "bond_order": 1.77, "charge": -0.58, "hydrogen_bonds_accepted": 0, "angle_from_the_leaving_atom": 91}, {"atoms": "Mo6–O8", "group": "OH₂", "length_ang": 2.304, "bond_order": 0.21, "charge": -0.77, "hydrogen_bonds_accepted": 0, "angle_from_the_leaving_atom": 77}, {"atoms": "Mo6–O9", "group": "O", "length_ang": 1.702, "bond_order": 1.76, "charge": -0.59, "hydrogen_bonds_accepted": 0, "angle_from_the_leaving_atom": 165}, {"atoms": "Mo6–F10", "group": "F", "length_ang": 1.913, "bond_order": 0.58, "charge": -0.56, "hydrogen_bonds_accepted": 0, "angle_from_the_leaving_atom": 79}, {"atoms": "Mo6–F11", "group": "F", "length_ang": 1.917, "bond_order": 0.57, "charge": -0.56, "hydrogen_bonds_accepted": 0, "angle_from_the_leaving_atom": 81}], "other_changing_bonds": [{"atoms": "O5–H18", "length_ang": 1.178, "bond_order": 0.45}, {"atoms": "O15–H18", "length_ang": 1.245, "bond_order": 0.38}]}, {"point": "intermediate 3", "what": "an intermediate with the bond whole, and a new group other than water on the metal", "molecules": "Mo₂H₃O₇F₂⁻ + 6 H₂O", "free_energy_at_25_C_kJ_per_mol": {"ωB97M-V": -40.6, "PBE0-D3(BJ)": -30.4, "r²SCAN-D4": -45.6, "LC-ωPBE-D3(BJ)": -41.8, "ωB97M-V in C-PCM": -76.1}, "energy_without_thermal_terms_by_ωB97M-V_kJ_per_mol": -110.9, "centre": "Mo6", "centre's_charge": 1.96, "centre's_neighbours": [{"atoms": "Mo6–O5", "group": "OH(Mo), which leaves", "length_ang": 2.305, "bond_order": 0.2, "charge": -0.84, "hydrogen_bonds_accepted": 0}, {"atoms": "Mo6–O7", "group": "O", "length_ang": 1.698, "bond_order": 1.77, "charge": -0.58, "hydrogen_bonds_accepted": 0, "angle_from_the_leaving_atom": 88}, {"atoms": "Mo6–O8", "group": "OH₂", "length_ang": 2.272, "bond_order": 0.23, "charge": -0.77, "hydrogen_bonds_accepted": 0, "angle_from_the_leaving_atom": 77}, {"atoms": "Mo6–O9", "group": "O", "length_ang": 1.697, "bond_order": 1.78, "charge": -0.58, "hydrogen_bonds_accepted": 0, "angle_from_the_leaving_atom": 168}, {"atoms": "Mo6–F10", "group": "F", "length_ang": 1.908, "bond_order": 0.59, "charge": -0.55, "hydrogen_bonds_accepted": 0, "angle_from_the_leaving_atom": 79}, {"atoms": "Mo6–F11", "group": "F", "length_ang": 1.913, "bond_order": 0.58, "charge": -0.55, "hydrogen_bonds_accepted": 0, "angle_from_the_leaving_atom": 79}]}, {"point": "saddle 5", "what": "Between the two ends of its descents, Mo6–O5 breaks.", "unstable_mode_per_cm": "66i", "that_mode_mostly_changes": ["O5–Mo6"], "free_energy_at_25_C_kJ_per_mol": {"ωB97M-V": -14.5, "PBE0-D3(BJ)": -15.3, "r²SCAN-D4": -26.2, "LC-ωPBE-D3(BJ)": -19.6, "ωB97M-V in C-PCM": -40.2}, "energy_without_thermal_terms_by_ωB97M-V_kJ_per_mol": -87.8, "centre": "Mo6", "centre's_charge": 2.0, "centre's_neighbours": [{"atoms": "Mo6–O5", "group": "OH(Mo), which leaves", "length_ang": 3.198, "bond_order": 0.03, "charge": -0.82, "hydrogen_bonds_accepted": 1}, {"atoms": "Mo6–O7", "group": "O", "length_ang": 1.698, "bond_order": 1.74, "charge": -0.58, "hydrogen_bonds_accepted": 1, "angle_from_the_leaving_atom": 72}, {"atoms": "Mo6–O8", "group": "OH₂", "length_ang": 2.11, "bond_order": 0.37, "charge": -0.75, "hydrogen_bonds_accepted": 0, "angle_from_the_leaving_atom": 70}, {"atoms": "Mo6–O9", "group": "O", "length_ang": 1.686, "bond_order": 1.82, "charge": -0.55, "hydrogen_bonds_accepted": 0, "angle_from_the_leaving_atom": 175}, {"atoms": "Mo6–F10", "group": "F", "length_ang": 1.919, "bond_order": 0.56, "charge": -0.54, "hydrogen_bonds_accepted": 1, "angle_from_the_leaving_atom": 77}, {"atoms": "Mo6–F11", "group": "F", "length_ang": 1.914, "bond_order": 0.58, "charge": -0.55, "hydrogen_bonds_accepted": 1, "angle_from_the_leaving_atom": 86}]}, "the products' complex"], "barrier_at_25_C_kJ_per_mol": {"ωB97M-V": 32.8, "PBE0-D3(BJ)": 31.9, "r²SCAN-D4": 38.5, "LC-ωPBE-D3(BJ)": 31.3, "ωB97M-V in C-PCM": 35.9}}, "net_reaction": {"about": "That bond's reaction with the neutral reagent, between separate molecules in the continuum with no explicit water, each at 1 mol/L but for water, which is pure. Against eight measured equilibria, ωB97M-V's net reactions are 28 kJ/mol (109%) too favourable for the four in which HF replaces a borate's OH, and 6 (47%) off on average for the rest. Against the NBS tables (Wagman et al., J. Phys. Chem. Ref. Data 11, Suppl. 2, 1982), ωB97M-V in SMD hydrates a lone HF 14 kJ/mol (43%) too weakly, and a water 4 kJ/mol (16%) too strongly, which by itself makes the side with HF too high.", "smiles": "F + [O]=[Mo](=[O])([OH])[O][Mo](=[O])(=[O])[OH] >> [O]=[Mo](=[O])([OH])[F] + [O]=[Mo](=[O])([OH])[OH]", "free_energy_at_25_C_kJ_per_mol": {"ωB97M-V": -15.1, "PBE0-D3(BJ)": -8.4, "r²SCAN-D4": -15.9, "LC-ωPBE-D3(BJ)": -12.6, "CCSD(T)": 0.5, "ωB97M-V in C-PCM": -13.3}, "energy_without_thermal_terms_by_ωB97M-V_kJ_per_mol": -7.0}, "other_saddles_or_held_points": {"about": "These are the structures' own B3LYP-D4 energies, with no thermal terms, above the reactants' complex. None is on the paths above.", "list": [{"between": ["the products' complex", "an intermediate with the bond whole, and a new group other than water on the metal"], "is_a_saddle": true, "energy_kJ_per_mol": 26.5, "changing_bonds_ang": ["O–Mo 3.09"]}, {"between": ["the products' complex", "intermediate 1"], "is_a_saddle": true, "energy_kJ_per_mol": 28.9, "changing_bonds_ang": ["O–Mo 2.65"]}, {"between": ["intermediate 1", "an intermediate with the bond whole, and a new group other than water on the metal"], "is_a_saddle": true, "energy_kJ_per_mol": 30.9, "changing_bonds_ang": ["O–H 1.21", "O–H 1.21"]}]}, "starts_in_the_search": 8771, "series": ["MO₂(OH)–OMO₂OH, in which what changes is the element M", "MoO₂(OH)–OMoO₂OH with each etchant"], "structures_ang": {"the separate cluster": ["O 0.013 0.832 -2.370", "Mo 0.244 -0.690 -1.662", "O 1.974 -1.318 -1.981", "O -0.847 -1.778 -2.377", "O -0.124 -0.597 0.179", "Mo -0.273 0.577 1.640", "O 0.750 1.913 1.423", "O 0.221 -0.248 3.037", "O -2.016 1.222 1.820", "H 2.702 -0.685 -2.125", "H -2.645 0.774 2.417"], "the reactants' complex": ["O 0.862 -2.134 -0.644", "Mo 0.100 -1.513 0.762", "O -1.380 -2.346 0.865", "O -0.588 -0.343 2.648", "O -0.511 0.169 -0.043", "Mo -1.782 0.892 -1.166", "O -2.555 -0.380 -2.118", "O -1.007 2.029 -2.232", "O -2.991 1.713 -0.223", "F 2.759 1.322 -0.962", "F -1.686 -1.487 -4.081", "O -2.932 0.971 2.451", "O 1.980 -0.182 1.074", "O 1.052 -2.460 2.140", "O 1.534 1.282 3.353", "O 0.999 -1.407 -3.322", "O 1.487 1.171 -2.944", "H -3.032 1.244 1.510", "H -2.068 -1.016 -3.266", "H -1.441 0.161 2.553", "H 0.078 0.289 3.000", "H -3.656 0.346 2.608", "H 1.939 0.406 1.864", "H 2.231 0.391 0.308", "H 2.168 1.250 -1.875", "H 1.998 -2.251 2.207", "H 1.448 2.247 3.301", "H 2.045 1.110 4.160", "H 0.962 -1.741 -2.400", "H 0.081 -1.486 -3.652", "H 0.594 1.552 -2.750", "H 1.314 0.198 -3.125"], "saddle 1": ["O 3.142 -0.658 -0.824", "Mo 2.069 0.375 0.008", "O 2.874 0.750 1.468", "O 2.332 2.047 -0.885", "O 0.937 -1.097 0.708", "Mo -0.075 -2.175 1.745", "O 0.984 -3.207 2.608", "O -1.063 -3.152 0.731", "O -1.070 -1.290 3.075", "F -1.874 -0.125 0.953", "F -1.524 1.621 -2.435", "O 0.661 0.072 -1.811", "O 3.374 -1.509 3.274", "O -0.941 -2.121 -1.958", "O -0.729 3.533 -0.709", "O 0.192 1.435 0.734", "O -2.813 0.008 -1.314", "H 2.113 2.095 -1.830", "H -0.088 2.243 0.229", "H -1.052 2.954 -1.436", "H 0.170 -0.793 -1.837", "H -3.761 0.216 -1.293", "H 2.631 -2.110 3.083", "H 3.224 -0.746 2.686", "H -0.956 -2.576 -1.092", "H -1.753 -1.581 -1.944", "H -0.026 0.748 -1.996", "H -0.011 4.053 -1.102", "H -0.618 0.860 0.823", "H -1.691 -0.694 2.583", "H -2.183 0.874 -1.904", "H -2.473 -0.050 -0.337"], "intermediate 1": ["O -1.254 -2.637 -1.058", "Mo -0.052 -1.913 -0.030", "O -0.836 -1.161 1.347", "O 1.046 -3.141 0.529", "O 0.879 -0.613 -0.979", "Mo 1.579 0.744 -2.126", "O 3.227 0.632 -1.708", "O -0.649 1.319 -2.353", "O 1.457 -0.072 -3.617", "F 2.364 1.110 2.032", "F 1.632 2.544 -2.821", "O -2.893 0.539 0.492", "O 2.340 -2.835 2.938", "O -2.641 -0.514 -2.130", "O 1.054 -0.491 3.191", "O 1.283 2.029 -0.225", "O -1.344 2.660 -0.083", "H 1.779 0.382 2.558", "H -0.966 1.949 -1.663", "H -1.319 0.587 -2.340", "H -2.227 -0.063 0.894", "H 0.355 2.304 -0.031", "H 1.907 -3.050 2.077", "H 2.047 -3.528 3.549", "H -2.266 -1.388 -1.875", "H -3.270 -0.680 -2.848", "H 1.558 -1.353 3.201", "H 0.279 -0.680 2.602", "H -2.977 0.202 -0.426", "H 1.653 1.648 0.607", "H -1.770 3.515 0.075", "H -1.977 1.952 0.220"], "saddle 2": ["O 1.379 2.454 -0.348", "Mo 1.667 1.078 0.689", "O 2.541 1.581 2.086", "O 2.601 -0.129 -0.171", "O 0.003 0.335 1.171", "Mo -1.098 -0.497 2.447", "O -2.183 0.796 2.701", "O -0.159 -2.337 1.554", "O -0.224 -0.636 3.888", "F -2.828 -0.454 -0.584", "F -2.489 -1.810 2.406", "O -1.235 3.401 0.283", "O 2.528 -2.436 1.403", "O -0.978 -2.418 -0.961", "O -2.179 1.618 -1.524", "O 1.134 -1.175 -2.259", "O 0.199 1.411 -2.739", "H -1.394 4.323 0.030", "H -1.332 1.490 -2.042", "H 0.838 -2.341 1.536", "H -0.286 3.243 0.092", "H 1.665 -1.657 -2.911", "H 2.706 -1.649 0.841", "H 2.968 -2.244 2.246", "H -1.661 -1.715 -0.894", "H -0.238 -2.008 -1.465", "H -2.526 0.490 -0.993", "H -1.933 2.280 -0.824", "H -0.448 -2.450 0.598", "H 1.763 -0.887 -1.556", "H 0.687 1.863 -2.019", "H 0.511 0.479 -2.682"], "intermediate 2": ["O -0.770 -2.787 -1.606", "Mo 0.271 -2.081 -0.402", "O -0.444 -2.295 1.185", "O 1.847 -2.820 -0.444", "O 0.440 -0.267 -0.750", "Mo 0.827 1.295 -1.785", "O 2.535 1.217 -1.776", "O -1.490 1.607 -1.541", "O 0.399 0.694 -3.322", "F 0.721 2.151 0.167", "F 0.631 3.167 -2.213", "O -2.810 -0.662 1.049", "O -1.294 1.471 1.961", "O -2.777 -0.766 -1.776", "O 2.268 0.823 1.726", "O 0.448 -0.374 2.994", "O 3.612 -0.647 0.103", "H -0.645 1.732 1.275", "H -1.987 0.753 -1.644", "H -1.786 1.986 -0.700", "H -2.095 -1.313 1.203", "H 0.184 -1.152 2.449", "H -0.247 0.301 2.777", "H -1.872 0.792 1.538", "H -2.184 -1.540 -1.896", "H -3.511 -0.883 -2.398", "H 2.809 0.190 1.120", "H 1.707 1.397 1.115", "H -2.927 -0.677 0.075", "H 1.574 0.261 2.277", "H 3.456 -0.098 -0.691", "H 3.109 -1.473 -0.069"], "saddle 3": ["O 0.735 1.193 2.017", "Mo -0.618 0.070 1.929", "O -0.456 -1.256 3.249", "O -2.106 0.947 2.131", "O -0.612 -0.687 0.370", "Mo 0.301 0.333 -2.657", "O 0.813 -1.243 -2.299", "O -0.716 1.829 -1.583", "O 0.792 0.671 -4.236", "F 1.734 1.245 -1.756", "F -1.532 -0.074 -3.032", "O 2.301 -2.250 0.163", "O 1.152 -3.200 2.451", "O -3.050 1.442 -0.499", "O -2.975 -1.341 -0.927", "O 0.465 3.256 0.244", "O 2.968 0.382 0.618", "H 1.542 -2.877 1.595", "H -1.651 1.666 -1.204", "H -0.211 2.389 -0.902", "H 1.683 -2.146 -0.581", "H 0.640 2.578 0.943", "H 0.135 -2.036 2.997", "H 0.671 -4.010 2.222", "H -2.818 1.421 0.455", "H -3.228 0.494 -0.700", "H -2.137 -1.227 -0.423", "H -2.691 -1.229 -1.849", "H 2.584 -1.321 0.360", "H 1.340 3.566 -0.036", "H 2.721 0.737 -0.256", "H 2.225 0.675 1.195"], "the products' complex": ["O 2.890 0.559 -2.164", "Mo 2.395 -0.747 -1.125", "O 3.715 -1.820 -0.830", "O 0.975 -1.707 -1.922", "O 1.824 -0.080 0.400", "Mo -2.450 1.437 0.469", "O -4.029 1.117 1.010", "O -0.244 1.627 -0.075", "O -2.626 2.805 -0.524", "F -2.435 0.102 -0.934", "F -1.804 2.262 2.065", "O 2.267 -1.029 2.892", "O -0.677 -2.482 0.221", "O 0.638 2.103 -2.612", "O -1.565 -0.309 1.496", "O -0.807 -0.202 -3.134", "O -0.147 -0.096 3.725", "H 2.156 -0.731 1.954", "H -1.222 -1.099 0.990", "H 0.006 1.897 -0.993", "H 2.295 -1.996 2.847", "H 0.292 -1.157 -2.433", "H -0.123 -2.277 -0.565", "H -1.418 -3.004 -0.122", "H 0.742 2.965 -3.041", "H -0.353 0.671 -3.114", "H 1.538 1.709 -2.541", "H -1.030 -0.219 2.339", "H 0.439 0.969 0.203", "H -1.474 -0.131 -2.422", "H -0.507 -0.655 4.431", "H 0.741 -0.483 3.509"], "saddle 4": ["O 1.163 -2.265 -0.373", "Mo 2.092 -0.997 0.408", "O 1.890 -1.117 2.135", "O 3.764 -1.169 -0.001", "O 1.458 0.686 -0.165", "Mo 1.800 1.681 -2.140", "O 3.465 1.790 -1.821", "O -0.465 1.264 -2.164", "O 1.625 2.414 -3.666", "F 1.190 3.164 -1.097", "F 1.741 -0.144 -2.724", "O -1.949 -0.401 1.420", "O -0.397 -4.088 1.081", "O -1.233 -1.150 -1.166", "O -0.334 1.649 1.150", "O -1.845 3.091 -0.629", "O -0.496 -2.073 3.068", "H 0.591 1.170 0.468", "H -1.007 1.934 -1.685", "H -0.749 0.380 -1.811", "H -1.506 -1.028 2.039", "H -2.805 3.012 -0.517", "H 0.163 -3.518 0.511", "H -0.529 -3.532 1.875", "H -0.409 -1.655 -0.969", "H -1.764 -1.717 -1.744", "H -0.965 0.879 1.322", "H -0.846 2.267 0.574", "H -1.801 -0.770 0.520", "H -1.677 4.033 -0.790", "H 0.404 -1.722 2.856", "H -0.569 -2.066 4.034"], "intermediate 3": ["O 0.252 -2.474 -0.118", "Mo 1.525 -1.588 0.700", "O 1.276 -1.684 2.414", "O 3.048 -2.286 0.290", "O 1.490 0.257 0.185", "Mo 1.969 1.177 -1.873", "O 3.611 0.879 -1.557", "O -0.296 1.314 -1.780", "O 1.972 1.891 -3.412", "F 1.741 2.752 -0.821", "F 1.458 -0.598 -2.370", "O 0.714 -3.978 -2.396", "O -2.684 0.462 1.062", "O -1.704 -0.908 -1.165", "O 0.555 1.895 1.912", "O -1.456 2.709 0.225", "O -0.893 -0.103 3.167", "H 1.124 0.929 0.883", "H -0.682 1.935 -1.109", "H -0.791 0.463 -1.642", "H 0.518 -4.896 -2.156", "H -2.036 1.965 0.549", "H -2.102 0.190 1.805", "H -2.410 -0.098 0.302", "H -1.052 -1.568 -0.826", "H -2.246 -1.371 -1.821", "H 0.029 1.301 2.496", "H -0.122 2.377 1.384", "H 0.556 -3.467 -1.571", "H -2.022 3.490 0.134", "H -0.194 -0.777 3.011", "H -1.149 -0.189 4.097"], "saddle 5": ["O 0.260 1.536 2.077", "Mo -0.688 0.053 2.074", "O -0.265 -0.882 3.463", "O -2.382 0.454 2.113", "O -0.348 -0.929 0.499", "Mo 0.206 0.002 -2.510", "O 1.056 -1.444 -2.240", "O -1.174 1.306 -1.589", "O 0.641 0.529 -4.051", "F 1.367 1.127 -1.475", "F -1.472 -0.821 -2.923", "O 1.604 -2.634 0.330", "O 3.617 -1.242 1.505", "O -3.378 0.451 -0.506", "O -2.533 -2.216 -0.652", "O -0.404 3.194 0.028", "O 2.772 1.291 0.951", "H 0.412 -1.604 0.486", "H -2.057 0.961 -1.211", "H -0.853 2.047 -0.974", "H 1.717 -2.494 -0.627", "H -1.158 3.744 0.289", "H 3.599 -1.351 2.468", "H 3.330 -0.305 1.345", "H -3.158 0.585 0.443", "H -3.282 -0.525 -0.610", "H -1.744 -1.841 -0.195", "H -2.294 -2.152 -1.591", "H 2.375 -2.172 0.754", "H -0.162 2.681 0.840", "H 2.457 1.237 0.030", "H 1.937 1.410 1.458"]}, "run_times": ["search by a learned potential (OrbMol-v2) plus a model of solvation (32 atoms): 802 s on 32 vCPUs (AMD EPYC).", "convergence of saddles, with the descents to their ends, by B3LYP-D4 in C-PCM water, in PySCF, 13 runs (32 atoms): 774 to 2,310 s each on 16 vCPUs (AMD EPYC, Intel Xeon).", "relaxation of the lowest candidates by B3LYP-D4 in C-PCM water, in PySCF, 9 runs (32 atoms): 558 to 1,246 s each on 16 vCPUs (AMD EPYC).", "search by a learned potential (OrbMol-v2) plus a model of solvation, 5 runs (11 to 32 atoms): 103 to 3,025 s each on 16 vCPUs (AMD EPYC, Intel Xeon).", "vibrations by B3LYP-D4 in C-PCM water, in PySCF, 14 runs (32 atoms): 1,522 to 2,495 s each on 32 vCPUs (AMD EPYC, Intel Xeon).", "def2-TZVPD single points in PySCF, in four functionals in SMD water, and in ωB97M-V also in C-PCM and a vacuum, 19 runs (32 atoms): 1,442 to 2,711 s each on 8 vCPUs (AMD EPYC, Intel Xeon).", "relaxation of the lowest candidates by B3LYP-D4 in C-PCM water, in PySCF (11 atoms): 548 s on 8 vCPUs (Intel Xeon).", "vibrations by B3LYP-D4 in C-PCM water, in PySCF, 3 runs (11 to 21 atoms): 165 to 367 s each on 16 vCPUs (AMD EPYC, Intel Xeon).", "relaxation of the lowest candidates by B3LYP-D4 in C-PCM water, in PySCF, 5 runs (2 to 21 atoms): 12 to 281 s each on 4 vCPUs (AMD EPYC).", "def2-TZVPD single points in PySCF, in four functionals in SMD water, and in ωB97M-V also in C-PCM and a vacuum, 6 runs (2 to 21 atoms): 11 to 608 s each on 4 vCPUs (AMD EPYC, Intel Xeon).", "search by a learned potential (OrbMol-v2) plus a model of solvation, 3 runs (2 to 7 atoms): 11 to 157 s each on 4 vCPUs (AMD EPYC).", "vibrations by B3LYP-D4 in C-PCM water, in PySCF, 3 runs (2 to 7 atoms): 7 to 69 s each on 4 vCPUs (AMD EPYC, Intel Xeon)."]}